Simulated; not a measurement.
{"material": "amorphous La₀.₇Al₀.₃O₁.₅ on SiGe₃", "family": "amorphous insulators on silicon, germanium and other cubic channels", "design": {"channel": "SiGe3", "host": "La", "guest": "Al", "share": 0.3, "nitrogen": 0}, "what": "band alignment of amorphous La₀.₇Al₀.₃O₁.₅ and SiGe₃(001), as the mean of 10 stacks", "method": "A stack is periodic, with two abrupt interfaces on SiGe₃(001), and has no native oxide, interlayer, hydrogen or fixed charge. The insulator has just enough extra anions to take the electrons of the faces' cut bonds. The channel is an unstrained, ordered cell of eight atoms, and not a random alloy. The insulator was melted and quenched between the faces by the learned potential PET-MAD, with every mass set to 25 u, under restraints that keep the channel whole, its back bonds free of anions, the anions apart and the film unpolarised. Then r²SCAN relaxed it for up to about eight steps at one k-point, with the channel's inner planes held, and lined up the two sides by the potentials at their atoms. The insulator's edges are medians over 6 cells of the glass alone, which PET-MAD quenched and r²SCAN relaxed. They are from PBE0 with 1/ε∞ of exact exchange, in one snapshot of PET-MAD's zero-point and 300 K vibrations. The channel's edges are HSE06's at r²SCAN's lattice, with the valence edge raised as spin–orbit coupling raises r²SCAN's. The code is our DFT code, but for the channel's lattice and spin–orbit shift and the glass's ε∞, which are VASP's. The optical permittivity is from r²SCAN in VASP.", "check_against_measurements": {"summary": "This method failed its check, against internal photoemission from one group on 12 channels and photoemission from seven groups on silicon. Between channels, a change in the insulator's conduction edge over the channel's valence edge was 0.68 eV off (root mean square), where 0.5 was allowed and predicting no change gives 0.70. A change of insulator was 0.69 eV off for electrons, against 0.64, and 0.87 for holes, against 0.92. Without silica, both were about twice as far off as predicting no change. Against internal photoemission, the conduction edges of insulators other than silica lay 0.5 eV too low on silicon, on average, and 0.5 eV too high on germanium. Barriers for holes were 0.7 eV too high on average, and Al₂O₃'s and HfO₂'s on silicon 0.9 to 2.3 eV too high. Nine of the alloy channels weren't compared, SiGe among them. The channel's gap, which the barrier for electrons subtracts, is unchecked, as are the density, the permittivity and the bonds.", "properties": {}}, "caveats": ["The potential feels no long-range field, and it sets where the ions near the interface end up, and so the interface's dipole. Melting eight pairs again in r²SCAN moved their mean barriers by up to 0.7 eV, and the standard errors leave that out.", "A stack has a gap if r²SCAN gives it over 0.3 eV at its one k-point. The others are averaged in, and the mean is unsound if they are the majority.", "By our own rule, a cell is partly crystallised if its cations' strongest Bragg peak is over half a perfect crystal's. Glassy ones have 0.15 to 0.4 of it, and some lie between.", "The hybrid's gaps of these glasses can miss those of real films by about 2 eV either way. Silica's is 9.9 eV against a measured 8.9 (Afanas'ev and Stesmans, 2000)."], "percent_of_stacks_with_a_gap": 80.0, "channel_gap_ev": 0.817, "values": {"electron_barrier_ev": 2.613, "hole_barrier_ev": 2.075, "insulator_gap_ev": 5.506, "density_g_cm3": 5.406, "optical_permittivity": 3.782}, "standard_errors_of_sampling": {"electron_barrier_ev": 0.156, "hole_barrier_ev": 0.149, "insulator_gap_ev": 0.126, "density_g_cm3": 0.049, "optical_permittivity": 0.034}, "standard_deviation_between_stacks_ev": 0.419, "with_the_glass_edges_from": {"r2scan": {"electron_barrier_ev": 2.063, "hole_barrier_ev": 1.17}, "hse06": {"electron_barrier_ev": 2.398, "hole_barrier_ev": 1.879}, "dielectric_dependent_pbe0_at_rest": {"electron_barrier_ev": 2.802, "hole_barrier_ev": 2.338}}, "partly_crystallised_but_counted_with_the_rest": {"stacks": "1 of 10", "cells_of_the_glass": "0 of 6"}, "definitions": "The barrier for holes is the channel's valence edge less the insulator's, and that for electrons is the insulator's conduction edge less the channel's. By our own rule, the glass's valence edge passes over one filled level for every 20 anions, which in oxides usually puts it 0.2 to 0.7 eV under the highest, and with nitrogen can put it further. Its conduction edge passes over up to as many empty levels that are spread over fewer than ten atoms.", "run_times": ["r²SCAN and HSE06 on the channel's crystal in our DFT code (8 atoms): 227 s on 16 vCPUs (AMD EPYC).", "melt, quench and vibrations of the glass with PET-MAD, 6 runs (100 atoms): 1,392 to 1,941 s each on 4 vCPUs (AMD EPYC).", "r²SCAN relaxation of the glass in our DFT code, 6 runs (100 atoms): 110 to 1,092 s each on 16 vCPUs (AMD EPYC, Intel Xeon).", "levels of the glass in our DFT code, once with HSE06 and twice with dielectric-dependent PBE0, 6 runs (100 atoms): 223 to 820 s each on 16 vCPUs (AMD EPYC, Intel Xeon).", "melt and quench of the insulator on the channel with PET-MAD, 10 runs (219 atoms): 623 to 1,328 s each on 16 vCPUs (AMD EPYC, Intel Xeon).", "r²SCAN relaxation of the stack in our DFT code, 10 runs (219 atoms): 292 to 923 s each on 16 vCPUs (AMD EPYC, Intel Xeon)."]}